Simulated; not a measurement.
{"formula": "Zr6PtZn5", "space_group": "Immm", "property": "magnetic moments under pressure", "method": {"name": "r²SCAN, from cells of slightly less and more volume with the shape and atoms relaxed, at 0 K", "program": "dft", "known_error": "In our tests of r²SCAN on three strongly magnetic metals, the net moment's fall with pressure was within 12% of the measured one in two of them, but three times too small in YFe₂, and in 29 crystals whose d ln m/d ln V was 1 or more, another meta-GGA found no magnetic order in half, and typically differed by a factor of two in the rest."}, "notes": ["The values leave out spin–orbit coupling."], "caution": "The crystal's structure or ground state is in some doubt; see the notes after the results.", "structure": {"cell": {"a": 4.73, "b": 6.564, "c": 14.248}, "sites": [["Zr", "4g", 0, 0.2509, 0], ["Zr", "8l", 0, 0.2497, 0.3334], ["Pt", "2b", 0, 0.5, 0.5], ["Zn", "2c", 0.5, 0.5, 0], ["Zn", "4i", 0, 0, 0.1695], ["Zn", "4j", 0.5, 0, 0.3325]], "relaxed_in": "r²SCAN", "starting_structure": "a calculated one from the Alexandria database"}, "values": {"log_moment_slope_with_log_volume": 21.7, "hydrostatic_bulk_modulus_GPa": 121}, "ground_state": {"method": "r²SCAN", "program": "dft", "energy_above_hull_meV_per_atom": 65, "magnetic_order": "ferromagnetic", "kind_of_order_is_decided_in_this_method": false}, "notes_on_the_results": {"notes": ["With 2% less and more volume (steps of 0.02 in ln V), and the shape and atoms relaxed, in the same magnetic order, the pressure changes by +2.53 and −2.32 GPa, which is a bulk modulus of 121 GPa. Each 1% of volume changes a by 0.32%, b by 0.40% and c by 0.28%.", "The integral of the spin density's size, which is 0.06 μB per atom, changes by −47.09% when squeezed and by +39.83% when stretched, so d ln m/d ln V is 21.73. The net moment changes by −0.307 and +0.254 μB per formula unit.", "The remaining notes are on the crystal's structure and ground state.", "The magnetic order is undecided, since the lowest states are too close to rank with confidence. DFT often gives a metal weak moments that the real one lacks, so this one's may not be real."]}, "run_times": {"this_property": ["r²SCAN relaxation in a fixed cell, 10 runs (12 atoms, 432 k-points, spin-polarised): from 12 s (1 step) to 2.5 min (3 steps) on 16 vCPUs, summing to 9.6 min."]}}